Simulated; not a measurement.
{"formula": "CaMn2AsO4", "space_group": "C2", "property": "Bader charges", "method": {"name": "r²SCAN+U (U = 1.7 eV on Mn), with Bader's analysis of the density", "program": "our DFT code", "known_error": "In our tests on over 100 crystals, our DFT code's and VASP's mean charges of an element differed by 0.01 e in the median, and by about 0.3 e at most, in perchlorates, where our DFT code's match a calculation with all the electrons."}, "notes": ["Sites are numbered by element in the order of the structure's list, and are given only where an element's atoms differ by 0.05 e or more.", "A Bader charge is not an oxidation state: in a salt it's usually smaller, and in an alloy it also counts how the atoms share the space.", "Our own script averages the atoms' charges, and gives any maximum of the density on a bond between two like atoms of a non-metal or metalloid to those atoms.", "The remaining notes are on the crystal's structure and ground state.", "In our tests on oxides, the gap in r²SCAN with a U missed measured ones by 0.5 eV on average, and was about as often too wide as too narrow.", "r²SCAN+U can choose the wrong magnetic order, or give one to a crystal that really has none."], "structure": {"cell": {"a": 8.593, "b": 9.77, "c": 6.273, "beta": 124.76}, "sites": [["Ca", "4c", 0.2481, 0, 0.2799], ["Mn", "4c", 0.015, 0.7102, 0.2649], ["Mn", "4c", 0.1924, 0.4115, 0.1615], ["As", "4c", 0.0659, 0.2069, 0.7438], ["O", "4c", 0.0206, 0.4953, 0.2598], ["O", "4c", 0.0864, 0.0256, 0.8149], ["O", "4c", 0.196, 0.7312, 0.6669], ["O", "4c", 0.1983, 0.7614, 0.1526]], "relaxed_in": "r²SCAN+U (U = 1.7 eV on Mn)", "starting_structure": "a calculated one from the Alexandria database"}, "values": {"mean_charges_e": {"Ca": 1.58, "Mn": 1.44, "As": 1.08, "O": -1.38}, "charges_of_unlike_sites_e": {"Mn1": 1.47, "Mn2": 1.41, "O1": -1.44, "O2": -1.34, "O3": -1.4, "O4": -1.35}, "mean_basin_volumes_Å3": {"Ca": 12.1, "Mn": 11.3, "As": 16.5, "O": 14.3}}, "ground_state": {"method": "r²SCAN+U", "program": "our DFT code", "energy_above_hull_meV_per_atom": 163, "magnetic_order": "antiferromagnetic"}, "notes_on_the_results": {"notes": ["The remaining notes are on the crystal's structure and ground state.", "The crystal's relaxation began in space group C2/c with 16 atoms in the primitive cell, and didn't keep that symmetry."]}, "run_times": {"this_property": ["Our DFT code, r²SCAN+U single point with Bader charges (32 atoms, 96 k-points, spin-polarised): 2.1 min on 16 vCPUs (Intel Xeon)."]}}